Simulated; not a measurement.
{"formula": "Y2PtSi3", "space_group": "Fmmm", "property": "plasma frequency and Fermi velocity", "method": {"name": "r²SCAN", "program": "The DFT code and BoltzTraP2 26.3.1", "known_error": "In our tests on 28 metals, its plasma frequencies missed the measured ones by 13% in the median and were mostly too high, most of all in the magnets Fe and FeSn, at 1.7 and 2.6 times the measured."}, "notes": ["BoltzTraP2 interpolated the bands from 1024 irreducible k-points. The sums over the Fermi surface are at 300 K, without spin–orbit coupling. The plasma frequency is Drude's, unscreened. All electrons are taken to have one mean free path λ, which isn't calculated. Correlations that make electrons heavier are left out."], "values": {"plasma_frequency_eV": 3.39, "rms_fermi_velocity_1e5_m_per_s": 4.51, "resistivity_times_mean_free_path_1e-16_ohm_m2": 20.3, "lowest_plasma_frequency_eV": 2.76, "highest_plasma_frequency_eV": 3.74, "resistivity_times_mean_free_path_along_best_axis_1e-16_ohm_m2": 17.7, "resistivity_times_mean_free_path_along_worst_axis_1e-16_ohm_m2": 27.0}, "structure": {"cell": {"a": 8.089, "b": 8.248, "c": 14.034}, "sites": [["Y", "8f", 0.25, 0.25, 0.25], ["Y", "8h", 0, 0.2463, 0], ["Pt", "8i", 0, 0, 0.3331], ["Si", "8i", 0, 0, 0.1659], ["Si", "16n", 0.2499, 0, 0.0831]], "relaxed_in": "r²SCAN", "starting_structure": "a calculated one from the Alexandria database"}, "ground_state": {"method": "r²SCAN", "program": "dft", "energy_above_hull_meV_per_atom": 0, "magnetic_order": "none"}, "notes_on_the_results": {"notes": ["The plasma frequency is 3.74 eV along b, 3.58 along a and 2.76 along c, with a root mean square of 3.39. On their own k-mesh, these sums have 0.42 states per eV and atom at the Fermi level.", "The resistivity times λ is 17.7 × 10⁻¹⁶ Ω m² along a, 18.5 along b and 27.0 along c, with a harmonic mean of 20.3."]}, "run_times": {"this_property": ["r²SCAN single point with band energies, 7 runs (12 atoms, 180 k-points): from 10 s (bands at 71 k-points) to 29 s (bands at 1,024 k-points) on 16 vCPUs (AMD EPYC), summing to 2.1 min.", "BoltzTraP2, band interpolation and Boltzmann transport, 4 runs (12 atoms, 4 bands): from 4 s (71 irreducible k-points) to 9 s (1,024 irreducible k-points) on 4 vCPUs (AMD EPYC), summing to 21 s.", "Together these used 35 vCPU-minutes."]}}